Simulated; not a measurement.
{"fragment": "Sc(CH3NCH2)(N(CH3)2)", "formula": "ScC4H11N2", "face": "ScSi(010)", "about": "Part of a network of reactions for the thermal atomic layer deposition of ScSi on itself. The slab was cut from the crystal at rev-vdW-DF2's lattice (a = 3.975, b = 9.870, c = 3.658 Å), and is 7.6 Å thick, with its lowest 50% of atoms held and Sc and Si outermost. In rev-vdW-DF2 it had the lowest surface energy of 26 endings of 9 low-index faces that aren't polar, each in its smallest cell, at chemical potentials midway between those of the film's equilibria with its two neighbouring solids. In rev-vdW-DF2's tests of this slab with Cl, CO and an adatom, a finer k-mesh than the energies' moved an energy of adsorption by up to 0.01 eV (0.6%), a wider cell (where the site was the same) by 0.007 eV (0.3%), and more held layers by 0.02 eV (1.1%), where the percentages are of those energies' mean size. Its low work function can bring the program's warning of density in the vacuum, but 7.5 Å more vacuum moved the energies of HN(CH₃)₂, CH₃ and Br by at most 0.001 eV (0.1% of their binding).", "method": "Plane-wave PAW DFT. rev-vdW-DF2 made the structures and vibrations, from starts that learned potentials proposed, and r²SCAN+rVV10, optB88-vdW and RPBE are single points on those structures. optB88-vdW is close kin to rev-vdW-DF2, so their agreement shows little, and RPBE has no dispersion, so it binds large fragments too weakly. A star marks what is adsorbed. Each fragment is alone in its cell on a clean face, where a film that grows is crowded and rough. Energies are electronic, with no zero-point energy unless they say so. The slab is Sc32Si32, with its lowest 32 atoms held, in a cell of 1.16 nm² by 25 Å, with a dipole correction. Its k-mesh is 2×2 shifted for structures and 3×3 for energies, which are extrapolated from a Gaussian smearing of 0.2 eV. Each energy had a search for lower electronic states. rev-vdW-DF2's also tested for a magnet, and the other methods have spin only where it found one. Free molecules and solids were relaxed in rev-vdW-DF2 too, in cells and meshes of their own, and each method has one cutoff for them and the slab. Atoms count as bonded within 1.22 times the sum of their covalent radii plus 0.1 Å, and hollows of different stacking aren't told apart. Wavenumbers are with the slab held still, so by the reduced mass the stretch of a bond to one of its atoms is too low, by up to about half where that atom is much the lighter.", "search": "The learned potential PET-MAD relaxed 112 starts, which were made by docking it at random sites. It then tried 96 changes to the lowest. Another learned potential relaxed 144 more starts. DFT relaxed 4 of the proposed structures.", "known_errors": ["Against 9 binding energies of H, O and small molecules on Ru, Rh and Ir, derived from measurements, the mean absolute error was 0.33 eV (29% of the mean size) in rev-vdW-DF2, 0.49 (43%) in r²SCAN+rVV10, 0.33 (29%) in optB88-vdW and 0.29 (25%) in RPBE. In rev-vdW-DF2, all of them were too strong. RPBE's error is mostly that of NH₃ and two alkanes, which it binds too weakly or not at all. In rev-vdW-DF2, 7 differences between them of over 0.2 eV (0.61 on average) were 25% off, and 100% had the right sign. So rev-vdW-DF2 missed our pass mark (0.2 eV and 25%, with differences under 50% off and 85% right in sign). Trends between faces are barely tested. No measured case had a halogen, a precursor or a large ligand, or was on Mo or a compound.", "In all 26 whole reactions that were checked against tabulated enthalpies (of metal halides, carbonyls and RuO₄), all four methods put the way from the gaseous precursor to the film too far uphill, by a mean 1.6 to 1.9 eV a molecule (47% to 57% of the mean size). Their spread doesn't show this error, and how it's shared among the steps is unknown.", "A random 75 early fragments were searched again, about three times as hard and from another seed. In rev-vdW-DF2 that found a state over 0.1 eV lower (3% of a mean formation energy) in 6 of them, by at most 0.8 eV. The larger ones among them had had about 50 to 65 starts on PET-MAD, where later ones have 112."], "formation_energy_eV": {"reaction": "Sc(solid) + 4 CH4(g) + 2 NH3(g) → Sc(CH3NCH2)(N(CH3)2)* + 5.5 H2(g)", "rev-vdW-DF2": 0.95, "r²SCAN+rVV10": 1.23, "optB88-vdW": 0.65, "RPBE": 3.05, "range": "2.40 eV, 163% of their mean size (0.58 eV without RPBE)", "signs": "agree"}, "in_rev-vdW-DF2": {"bonded": "Sc to 4 Sc and 1 Si; C to 1 Sc; N to 1 Sc (×2)", "bonds_to_the_slab_Å": {"Sc1–Si(s)": [2.6], "Sc1–Sc(s)": [3.2, 3.3, 3.34, 3.35], "C2–Sc(s)": [2.46], "N5–Sc(s)": [2.19], "N14–Sc(s)": [2.3]}, "own_bonds_Å": {"Sc1–C2": 2.25, "Sc1–N5": 2.14, "C2–N5": 1.47, "N5–C6": 1.46, "Sc1–C10": 2.7, "Sc1–N14": 2.16, "C10–N14": 1.47, "N14–C15": 1.47}, "bader_charge_e": -0.65, "bader_charges_e": {"Sc1": 1.42, "C2": -0.25, "N5": -1.2, "C6": 0.32, "C10": 0.27, "N14": -1.21, "C15": 0.31}, "work_function_eV": {"clean": 2.93, "with_it": 2.73}, "d_band_centre_of_the_bonded_atoms_when_clean_eV": 1.38, "moment_of_the_cell_μB": 0.79, "largest_move_of_a_slab_atom_Å": 0.19, "wavenumbers_cm-1": "70 72 84 95 121 133 144 169 172 185 193 218 231 253 258 271 344 391 438 464 465 842 879 996 1040 1060 1064 1083 1104 1111 1115 1151 1195 1372 1375 1387 1391 1410 1413 1432 1438 1446 1463 2665 2723 2808 2818 2834 2849 2863 2882 2887 2945 2967", "poses_and_their_eV_above_it_on_the_structures_mesh": [["Sc to 4 Sc and 1 Si; C to 1 Sc; N to 1 Sc (×2)", 0.0], ["Sc to 4 Sc and 1 Si; C to 1 Sc; N to 1 Sc (×2)", 0.13], ["Sc to 4 Sc and 1 Si; C to 1 Sc; H to 1 Sc; N to 1 Sc", 0.5]], "structure_Å": "Sc1 0.00 0.00 2.05; C2 1.99 -1.03 2.29; H3 2.02 -0.58 3.33; H4 2.98 -1.54 2.17; N5 0.86 -1.96 2.17; C6 0.61 -2.83 3.32; H7 1.47 -3.50 3.51; H8 -0.28 -3.45 3.15; H9 0.45 -2.25 4.26; C10 -2.19 1.09 3.19; H11 -3.13 1.66 3.04; H12 -1.39 1.81 2.88; H13 -2.09 0.89 4.28; N14 -2.12 -0.14 2.40; C15 -2.92 -1.20 3.04; H16 -2.61 -1.37 4.09; H17 -4.00 -0.95 3.06; H18 -2.80 -2.14 2.49; Si(s) 0.09 -0.02 -0.55; Sc(s) -2.58 -0.05 0.15; Sc(s) 2.76 -0.07 0.17; Sc(s) 0.38 -2.68 0.16; Sc(s) -0.08 2.67 0.01"}, "run_times": ["a search for a fragment's poses with the learned potential PET-MAD (82 atoms): 699 s on 16 vCPUs (Intel Xeon).", "relaxations with a learned potential, and not DFT (82 atoms): 35 s on one shared H100.", "rev-vdW-DF2 relaxation of a slab, 5 runs (64 to 82 atoms): 66 to 524 s each on 16 vCPUs (AMD EPYC, Intel Xeon).", "rev-vdW-DF2 single point on a slab, with a search for lower electronic states, 3 runs (64 to 82 atoms): 26 to 506 s each on 16 vCPUs (AMD EPYC, Intel Xeon).", "r²SCAN+rVV10 single point on a slab, with a search for lower electronic states, 2 runs (64 to 82 atoms): 99 to 366 s each on 16 vCPUs (AMD EPYC).", "optB88-vdW single point on a slab, with a search for lower electronic states, 2 runs (64 to 82 atoms): 34 to 899 s each on 16 vCPUs (AMD EPYC, Intel Xeon).", "RPBE single point on a slab, with a search for lower electronic states, 2 runs (64 to 82 atoms): 48 to 304 s each on 16 vCPUs (Intel Xeon).", "rev-vdW-DF2 force constants of an adsorbate by finite differences in the DFT code, 3 runs (82 atoms): 869 to 1,475 s each on 16 vCPUs (AMD EPYC, Intel Xeon)."]}